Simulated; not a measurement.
{"formula": "Zn2MnS3", "space_group": "Cc", "property": "electric field gradients and quadrupole couplings", "method": {"name": "r²SCAN", "program": "dft", "known_error": "In our tests on 74 crystals, none a known magnet or with a U, 83 quadrupole couplings lay typically 10% from the measured ones, but small ones can be far off, and in four salts with nearly degenerate d orbitals Fe's Mössbauer splittings were mostly 1.6 to 3 times too large."}, "notes": ["The gradients are for atoms at rest. Vzz is the tensor's principal value of largest size. A coupling is the size of eQVzz/h, for the isotope's tabulated quadrupole moment Q (Stone, IAEA, INDC(NDS)-0833, 2021). A site's number counts its element's sites in the structure's order.", "The remaining notes are on the crystal's structure and ground state.", "r²SCAN can choose the wrong magnetic order, or give one to a crystal that really has none."], "caution": "Some of these results are doubtful; see the notes after them.", "values": {"sites": {"Zn1": {"Vzz_1e21_V_per_m2": -0.4, "asymmetry": 0.52, "isotope": "67Zn", "quadrupole_coupling_size_MHz": 1.17, "highest_NQR_line_MHz": 0.337}, "Zn2": {"Vzz_1e21_V_per_m2": 0.43, "asymmetry": 0.16, "isotope": "67Zn", "quadrupole_coupling_size_MHz": 1.27, "highest_NQR_line_MHz": 0.38}, "Mn": {"Vzz_1e21_V_per_m2": 0.35, "asymmetry": 0.63, "isotope": "55Mn", "quadrupole_coupling_size_MHz": 2.79, "highest_NQR_line_MHz": 0.785}, "S1": {"Vzz_1e21_V_per_m2": -2.71, "asymmetry": 0.07, "isotope": "33S", "quadrupole_coupling_size_MHz": 4.54, "highest_NQR_line_MHz": 2.27}, "S2": {"Vzz_1e21_V_per_m2": -2.83, "asymmetry": 0.16, "isotope": "33S", "quadrupole_coupling_size_MHz": 4.74, "highest_NQR_line_MHz": 2.38}, "S3": {"Vzz_1e21_V_per_m2": 2.54, "asymmetry": 1.0, "isotope": "33S", "quadrupole_coupling_size_MHz": 4.26, "highest_NQR_line_MHz": 2.46}}}, "structure": {"cell": {"a": 6.68, "b": 11.579, "c": 6.645, "beta": 109.29}, "sites": [["Zn", "4a", 0.0001, 0.0836, -0.0002], ["Zn", "4a", 0, 0.2475, 0.5], ["Mn", "4a", 0.501, 0.083, 0.4997], ["S", "4a", 0.1185, 0.0822, 0.3723], ["S", "4a", 0.1286, 0.2463, 0.8732], ["S", "4a", 0.1298, 0.412, 0.3804]], "relaxed_in": "r²SCAN", "starting_structure": "a calculated one from the Alexandria database"}, "ground_state": {"method": "r²SCAN", "program": "dft", "energy_above_hull_meV_per_atom": 13, "magnetic_order": "antiferromagnetic"}, "notes_on_the_results": {"notes": ["By Löwdin's projections, Mn's d orbitals hold 5.36 electrons, and dxy + dx²−y² − (dxz + dyz)/2 − dz² is +0.01, with z along the axis of Vzz. These counts move charge from anions to cations, so they compare only between sites with like neighbours, and to about 0.03 electron. A positive imbalance makes Vzz more positive, but uneven p orbitals, which aren't counted, often outweigh it.", "The gradients are those of the magnetic state, whose order, uneven filling of the orbitals or slight distortion can give a site a gradient or an asymmetry that the structure's symmetry forbids. Where it makes a site's atoms differ, the largest is given. Vzz runs from −2.54 to +2.54 at S3. An NQR line leaves out the hyperfine field of that order, which would split it.", "Where the asymmetry is near 1, Vzz's sign and axis say little.", "The remaining notes are on the crystal's structure and ground state.", "Without a U, the gap in r²SCAN of a compound with moments on an open d shell can be several times too narrow."]}, "run_times": {"this_property": ["r²SCAN single point with electric field gradients (24 atoms, 96 k-points, spin-polarised): 1.9 min on 16 vCPUs (AMD EPYC).", "r²SCAN single point (24 atoms, 96 k-points, spin-polarised): 3.1 min on 16 vCPUs (AMD EPYC).", "Together these used 79 vCPU-minutes."]}}